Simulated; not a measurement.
{"formula": "BaTeSe2", "space_group": "C222", "property": "band gap", "method": {"name": "HSE06, without phonons or spin–orbit coupling, but for the values that name the coupling", "program": "dft", "known_error": "In our tests HSE06 closed several narrow gaps, of up to 0.3 eV, and an optical one of 0.75 eV. A zero can also be false where the real crystal has a lower symmetry."}, "notes": ["The calculation keeps the crystal's symmetry, so it could miss a gap that needs orbitals or charges to order, or atoms to pair."], "caution": "The crystal's structure or ground state is in some doubt; see the notes after the results.", "values": {"band_gap_eV": 0.0, "band_gap_with_spin_orbit_eV": 0.0}, "structure": {"cell": {"a": 6.248, "b": 14.605, "c": 6.225}, "sites": [["Ba", "4k", 0.25, 0.25, 0.2476], ["Te", "4i", 0, 0, 0.2218], ["Se", "8l", 0.2449, 0.1615, 0.746]], "relaxed_in": "r²SCAN+rVV10", "starting_structure": "a calculated one from the Alexandria database"}, "ground_state": {"method": "r²SCAN+rVV10", "program": "dft", "energy_above_hull_meV_per_atom": 117, "band_gap_eV": 0.0, "band_gap_with_spin_orbit_eV": 0.0, "magnetic_order": "none"}, "notes_on_the_results": {"notes": ["When HSE06 is made self-consistent with spin–orbit coupling, there is still no gap.", "The remaining notes are on the crystal's structure and ground state.", "The crystal's relaxation began in space group C2 with 8 atoms in the primitive cell, and ended within 0.03 Å of the higher symmetry of space group C222.", "Another structure of this formula, one from Alexandria in space group Pm, lies 97 meV per atom below the crystal."]}, "run_times": {"this_property": ["HSE06 single point with band energies (8 atoms, 60 k-points, bands at 7 k-points): 35 s on 16 vCPUs (AMD EPYC).", "r²SCAN+SOC single point with band energies (8 atoms, 120 k-points, with a search for the band edges over many further k-points): 31 s on 16 vCPUs (AMD EPYC).", "HSE06+SOC single point with band energies (8 atoms, 60 k-points, bands at 4 k-points): 6.0 min on 32 vCPUs (Intel Xeon).", "r²SCAN single point (8 atoms, 36 k-points): 21 s on 4 vCPUs (Intel Xeon).", "r²SCAN single point (8 atoms, 320 k-points): 10 s on 16 vCPUs (AMD EPYC).", "r²SCAN single point with band energies (8 atoms, 160 k-points, bands at 254 k-points): 29 s on 16 vCPUs (AMD EPYC).", "Together these used 3.7 vCPU-hours."]}}